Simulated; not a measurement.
{"formula": "BaHBr", "space_group": "P4/nmm", "property": "shifts of the vibrations at Γ with pressure", "method": {"name": "harmonic modes at Γ, from force constants by displacements in r²SCAN+rVV10, in cells with 2% less and more volume, with the shape and atoms relaxed", "program": "The DFT code, with our own scripts for the modes and their slopes", "known_error": "In our tests on 14 insulators without moments, half of 62 measured slopes, all under 10 cm⁻¹ per GPa, were met within 0.4, and nine in ten within 1.1."}, "notes": ["A Grüneisen parameter is −d ln ν/d ln V, and a slope is that times the frequency over the bulk modulus, both at zero pressure and 0 K.", "In our tests, two codes' Grüneisen parameters differed by up to 0.15 for lines above 170 cm⁻¹, and mostly by up to 0.4 for those from 90 to 150, and none under 90 was compared. For a line near 90 cm⁻¹ that pressure softens fast, they were −5.9 and −4.4.", "Polar modes are taken at their transverse frequencies.", "The remaining notes are on the crystal's structure and ground state.", "The gap in r²SCAN+rVV10 is typically 20 to 30% too narrow, by our tests."], "structure": {"origin_choice": 2, "cell": {"a": 4.52, "c": 7.32}, "sites": [["Ba", "2c", 0.25, 0.25, 0.1943], ["H", "2a", 0.75, 0.25, 0], ["Br", "2c", 0.25, 0.25, 0.6568]], "relaxed_in": "r²SCAN+rVV10", "starting_structure": "a measured one from the Crystallography Open Database"}, "values": {"highest_mode_slope_cm-1_per_GPa": 21.0, "highest_mode_gruneisen_parameter": 0.82, "least_gruneisen_parameter_of_modes_from_50_cm-1": 0.6, "modes": [{"frequency_cm-1": 73, "symmetry": "Eg", "allowed_in": "Raman", "gruneisen_parameter": 0.9, "slope_cm-1_per_GPa": 1.9, "kinetic_energy_and_motion": "Ba 62%, Br 38%"}, {"frequency_cm-1": 94, "symmetry": "A2u", "allowed_in": "infrared", "gruneisen_parameter": 2.7, "slope_cm-1_per_GPa": 7.4, "kinetic_energy_and_motion": "Br 63%, Ba 37%"}, {"frequency_cm-1": 96, "symmetry": "A1g", "allowed_in": "Raman", "gruneisen_parameter": 2.6, "slope_cm-1_per_GPa": 7.5, "kinetic_energy_and_motion": "Ba 51%, Br 49%"}, {"frequency_cm-1": 101, "symmetry": "Eu", "allowed_in": "infrared", "gruneisen_parameter": 2.1, "slope_cm-1_per_GPa": 6.3, "kinetic_energy_and_motion": "Br 63%, Ba 37%"}, {"frequency_cm-1": 112, "symmetry": "A1g", "allowed_in": "Raman", "gruneisen_parameter": 0.6, "slope_cm-1_per_GPa": 1.9, "kinetic_energy_and_motion": "Br 51%, Ba 49%"}, {"frequency_cm-1": 112, "symmetry": "Eg", "allowed_in": "Raman", "gruneisen_parameter": 1.9, "slope_cm-1_per_GPa": 6.4, "kinetic_energy_and_motion": "Br 62%, Ba 38%"}, {"frequency_cm-1": 731, "symmetry": "Eu", "allowed_in": "infrared", "gruneisen_parameter": 1.49, "slope_cm-1_per_GPa": 31.8, "kinetic_energy_and_motion": "H 99%; stretches Ba–H"}, {"frequency_cm-1": 770, "symmetry": "B1g", "allowed_in": "Raman", "gruneisen_parameter": 1.01, "slope_cm-1_per_GPa": 22.8, "kinetic_energy_and_motion": "H 100%; stretches Ba–H"}, {"frequency_cm-1": 783, "symmetry": "Eg", "allowed_in": "Raman", "gruneisen_parameter": 0.96, "slope_cm-1_per_GPa": 21.9, "kinetic_energy_and_motion": "H 100%; stretches Ba–H"}, {"frequency_cm-1": 873, "symmetry": "A2u", "allowed_in": "infrared", "gruneisen_parameter": 0.82, "slope_cm-1_per_GPa": 21.0, "kinetic_energy_and_motion": "H 100%; stretches Ba–H"}], "bulk_modulus_GPa": 34, "percent_change_of_axes_for_1_percent_of_volume": {"a": 0.26, "c": 0.49}}, "ground_state": {"method": "r²SCAN+rVV10", "program": "dft", "energy_above_hull_meV_per_atom": 0, "magnetic_order": "none"}, "notes_on_the_results": {"notes": ["A separate calculation of its harmonic spectrum, by frozen waves, found no imaginary mode at its own wavevectors."]}, "run_times": {"this_property": ["r²SCAN+rVV10 relaxation in a fixed cell, 5 runs (6 atoms, 256 k-points): from 8 s (1 step) to 16 s (4 steps) on 4 vCPUs (AMD EPYC), summing to 58 s.", "r²SCAN+rVV10 finite-difference Γ-point phonons with their ground state (6 atoms, 64 k-points): 39 s on 4 vCPUs (Intel Xeon).", "r²SCAN+rVV10 finite-difference Γ-point phonons with their ground state, 2 runs (6 atoms, 64 k-points): 8 to 9 s each on 16 vCPUs (AMD EPYC).", "Together these used 11 vCPU-minutes."]}}